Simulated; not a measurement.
{"formula": "VOF3", "space_group": "P2_1/c", "property": "point defect", "of": {"defect": "C on O's site"}, "method": {"name": "r²SCAN+rVV10 supercell at one k-point, searched from several starting structures in PBEsol, corrected for its size, and set against HSE06's band edges", "program": "VASP 6.6.1, with our DFT code for the band edges and the permittivity, and pydefect 0.10.1 for the correction", "known_error": "Twenty-four acceptors' levels were 0.26 eV from measured ones on average, and mostly too deep; formation energies were 0.5 eV off for Schottky and Frenkel pairs, nearly all in halides, and a like calculation of neutral oxygen vacancies was 0.8 eV off."}, "notes": ["Charges from +4 to −2 were calculated, in a supercell of 80 atoms whose images lie 10.7 Å apart. There, at one mean-value k-point, away from Γ, VASP relaxed 27 defect structures with PBEsol, and then, with r²SCAN+rVV10, the best at each charge that the defect held. A relaxation stops, often at its first step in the second functional, once it is predicted to gain under 4 meV more in the first or 8 meV in the second, and that gain is counted. One that runs out of steps may have up to 50 meV left. The size correction (after Kumagai and Oba) uses a static permittivity of 3.7 to 6.4 by axis.", "The remaining notes are on the crystal's structure and ground state.", "In our tests on thirteen oxides of pentavalent V, the gap in r²SCAN was from 13% narrower than the measured one to 30% wider, and more often wider."], "caution": "Some of these results are doubtful; see the notes after them.", "structure": {"cell": {"a": 5.483, "b": 4.991, "c": 9.255, "beta": 91.19}, "sites": [["V", "4e", 0.1746, 0.0836, 0.3758], ["O", "4e", 0.3029, 0.1664, 0.9406], ["F", "4e", 0.0478, 0.2066, 0.2102], ["F", "4e", 0.1537, 0.6365, 0.0458], ["F", "4e", 0.4105, 0.6105, 0.8146]], "relaxed_in": "r²SCAN+rVV10", "starting_structure": "a measured one from the Crystallography Open Database"}, "values": {"stable_charges": null, "transition_levels": null, "formation_energy_with_fermi_level_at_valence_band_top_eV": null, "formation_energy_with_fermi_level_in_mid_gap_eV": null}, "ground_state": {"method": "r²SCAN+rVV10", "program": "our DFT code", "energy_above_hull_meV_per_atom": 0, "magnetic_order": "none"}, "notes_on_the_results": {"notes": ["The band edges are HSE06's, by our DFT code, 5.4 eV apart. Aligned by the mean electrostatic potential, HSE06's valence-band top lies 0.89 eV below r²SCAN+rVV10's, and its conduction-band bottom 0.77 eV above r²SCAN+rVV10's, whose gap is 3.74 eV with the supercell's settings. Unless it is said below, a deep level stays put while those edges move, so its depth changes by that edge's shift.", "The defect's levels aren't settled, since at a charge of +4, +2, 0 and −1 a run didn't finish or didn't settle.", "The study goes on without counting those runs of the defect, so none of the numbers below is settled. As the Fermi level rises through the gap, the defect's charge goes from +4 to +3, then +1, then 0, then −1. (+4/+3) lies 0.58 eV above the valence-band top and 4.82 eV below the conduction-band bottom. (+3/+1) lies 3.83 eV above the valence-band top and 1.57 eV below the conduction-band bottom. It takes more than one electron at once (negative U), and there the charge +2 lies 0.99 eV higher. (+1/0) lies 4.41 eV above the valence-band top and 0.99 eV below the conduction-band bottom. (0/−1) lies 4.65 eV above the valence-band top and 0.74 eV below the conduction-band bottom. But one of the defect's orbitals is on the border between those that move with their band edge and those that don't, which leaves its donor level (between 0.99 and 1.38 eV below the conduction-band bottom) and its level (+3/+1) unsettled.", "At a charge of −1, with one unpaired electron and 38% of the atoms' spin on one C, it has 1 V at 1.72 Å, where O had 1 V at 1.55 Å. At a charge of 0, with two unpaired electrons and 88% of the atoms' spin on one V and one C, it has 1 V at 1.84 Å, where O had 1 V at 1.55 Å. At a charge of +1, with one unpaired electron and 62% of the atoms' spin on two V, it has 2 F at 1.30 to 1.38 Å, where O had 1 V at 1.55 Å (of which 1 V is now 1.95 Å away), and lies 1.0 Å off the site, and one F atom has moved 2.0 Å towards the defect's site. At a charge of +3, with one unpaired electron and 90% of the atoms' spin on two V, it has 1 O at 1.15 Å, where O had 1 V at 1.55 Å (of which 1 V is now 3.33 Å away), and lies 1.5 Å off the site, and one F atom has moved 0.8 Å towards the defect's site. At a charge of +4, it has 1 O at 1.15 Å, where O had 1 V at 1.55 Å (of which 1 V is now 3.19 Å away), and lies 1.4 Å off the site, and one F atom has moved 0.9 Å towards the defect's site.", "Formation energy, not settled: 5.13 eV with the Fermi level in mid-gap (−3.55 eV at the valence-band top and 8.35 eV at the conduction-band bottom), with chemical potentials, counted from the elements at 0 K, of −2.06 eV for C and −1.05 eV for O, in equilibrium with solid CO₂ from the Materials Project, solid VF₄ and solid VOF₂ from our own calculations. By these energies the crystal can't form from F₂ and O₂ at 1000 K and 1 bar (−1.09 eV for F and −1.10 eV for O), so the growth that needs the least of those gases is taken, whether or not it is the best. Where the energy is below zero, the defect would form until it had moved the Fermi level.", "At a charge of 0 the defect can capture a hole from the valence-band top, which frees 4.41 eV. Its luminescence isn't settled, since its level (+1/0) turns on whether one of its orbitals moves with a band edge, which is in doubt, so these numbers are only for information. The atoms then rearrange, by 13.6 amu^½ Å in mass-weighted distance, and give 2.30 eV to phonons, so the emission peaks at 2.10 eV. Of that relaxation, 0.29 eV is the correction for the cell's size, mostly for the ions' polarisation beyond it. The motion and its forces are only those within the cell. An atom moves by 1.5 Å or more, so that distance is too long if a like site lies nearer. By the forces that set off that motion, the phonons' mean energy is 33 meV, and so the Huang–Rhys factor is 69. That makes the band 0.65 eV wide at half its height in the cold, and 0.87 eV at 300 K. The two states' parabolas cross 0.48 eV up, which is the classical barrier to capture without light. Any error in HSE06's gap passes into these energies.", "At a charge of +4, +2, 0 and −1 at least one starting structure didn't settle, or rearranged the whole cell, and is left out.", "No charge more positive than +4 was calculated, though it may reach one, so a level may be missing, and the formation energy too high. Each charge's spin was chosen at a k-point that splits degenerate levels, and in PBEsol unless another came close there, so a higher one may be the true one. Only the nearest neighbours are listed, so longer bonds may be left out."]}, "run_times": {"this_property": ["Our DFT code, r²SCAN single point (20 atoms, 36 k-points): 10 s on 4 vCPUs (AMD EPYC).", "Our DFT code, r²SCAN single point (20 atoms, 150 k-points): 8 s on 16 vCPUs (AMD EPYC).", "Our DFT code, r²SCAN single point with band energies, 2 runs (20 atoms, 36 k-points): 7 s (bands at 46 k-points) and 9 s (bands at 93 k-points) on 16 vCPUs (AMD EPYC).", "Our DFT code, r²SCAN single point with band energies (20 atoms, 72 k-points, bands at 4 k-points): 16 s on 4 vCPUs (AMD EPYC).", "Our DFT code, HSE06 single point with band energies (20 atoms, 24 k-points, bands at 5 k-points): 71 s on 16 vCPUs (AMD EPYC).", "Our DFT code, r²SCAN DFPT Γ-point phonons, permittivity and Born charges with their ground state (20 atoms, 36 k-points, further k-points of its own for the field's response): 46 s on 16 vCPUs (AMD EPYC).", "pydefect, finite-size charge corrections, 26 runs: 2 to 3 s each on 4 vCPUs (AMD EPYC), summing to 58 s.", "Its runs, timed or not, include those on the perfect crystal, and any on an element, but not those behind its hull of competing phases."]}}